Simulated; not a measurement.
{"formula": "LaB2C2", "space_group": "P4/mbm", "property": "dilute substitutional solute", "of": {"solute": "Hf", "on_the_site_of": "La"}, "method": {"name": "r²SCAN supercell, relaxed in a fixed cell and corrected for its strain", "program": "dft", "known_error": "In pure non-magnetic metals, plain r²SCAN missed 22 measured heats of solution by 0.13 eV on average and up to 0.5, 32 changes of volume by 0.6 Å³ and up to 3.8, with transition metals' the worst, and 18 bindings with a vacancy by 0.07 eV and up to 0.2, and all three heats at saturation were 0.3 to 0.7 eV too high; no compound was checked."}, "notes": ["One atom of Hf took the place of one of La in a supercell of 80 atoms that repeats every 10.8 Å, and the atoms were relaxed in the fixed cell."], "values": {"replaces": "La", "heat_of_solution_from_its_element_eV": 0.84, "chemical_potential_of_the_replaced_atom_for_that_heat_from_its_element_eV": -1.74, "heat_of_solution_at_saturation_eV": 3.16, "change_of_volume_Å3_per_solute_atom": -9.1, "strongest_binding_with_a_neighbouring_vacancy_that_is_not_rare_at_that_chemical_potential_eV": 0.05, "that_vacancy_is_of": "La"}, "structure": {"cell": {"a": 5.39, "c": 4}, "sites": [["La", "2a", 0, 0, 0], ["B", "4h", 0.1379, 0.6379, 0.5], ["C", "4h", 0.339, 0.839, 0.5]], "relaxed_in": "r²SCAN", "starting_structure": "a measured one from the Crystallography Open Database"}, "ground_state": {"method": "r²SCAN", "program": "dft", "energy_above_hull_meV_per_atom": 0, "magnetic_order": "none"}, "notes_on_the_results": {"notes": ["Its heat of solution on La is 0.84 eV, counted from hcp Hf (space group P6_3/mmc). That is for the growth of the host that favours the solute most, with a chemical potential, counted from the element at 0 K, of −1.74 eV for La, in equilibrium with elemental C and solid LaB₆ from the Materials Project. At saturation the heat on La is 3.16 eV, with chemical potentials, counted from the elements at 0 K, of −2.17 eV for Hf and −1.59 eV for La, in equilibrium with elemental C and solid HfB₂ from the Materials Project. The higher the heat at saturation, the less dissolves there. The other elements' sites weren't calculated, and may be cheaper.", "Relaxing moves the nearest atoms: 8 C by 0.09 Å inwards; 8 B by 0.09 Å inwards. The Hf stays on the site, and as nearest neighbours has 8 C at 2.76 Å and 8 B at 2.81 Å. By the cell's stress and the host's bulk modulus, each atom of Hf would shrink the crystal by 9.1 Å³, or 79% of a mean atom's volume. For the fixed cell's strain, 0.03 eV has been taken off its energy there. For a large misfit, larger cells changed the heats by up to 0.2 eV in our three tests, and may change them by more. This state has no moments, and no run started with one on the solute.", "Its binding energy with a vacancy of La at 4.00 Å is 0.05 eV, so they attract. There the Hf, which is on La, moves 0.33 Å towards the empty site. With other neighbours it is 0.71 eV for B at 2.89 Å, 0.29 eV for C at 2.84 Å and −0.06 eV for La at 3.81 Å. Each is counted from the solute and the vacancy in cells of their own, with every cell corrected for its strain. A lone vacancy takes 1.73 eV on La, 2.67 eV on B and 2.95 eV on C, in the growth for which the heat of solution is given. A kind that takes over 0.3 eV more than the cheapest is rare, and its binding doesn't count.", "No site between the atoms was calculated. Each cell was relaxed again after the Hf, or a lone vacancy's neighbour, had been pushed 0.3 Å off its place, so that no symmetry could hold it. That lowered the cell's energy by 0.44 eV for the lone vacancy of C, and the results above are for that form. A lower form may still have been missed. Zero-point motion and the entropy of vibrations are left out."]}, "run_times": {"this_property": ["Choice of a supercell: 3 s on 16 vCPUs (AMD EPYC).", "r²SCAN single point, 3 runs (10 atoms, 1,600 k-points): 20 to 29 s each on 4 vCPUs, summing to 72 s.", "r²SCAN single point, 9 runs (200 k-points): from 60 s to 4.9 min (both of those: 79 atoms) on 16 vCPUs (AMD EPYC), summing to 24 min.", "r²SCAN relaxation in a fixed cell, 25 runs (16 k-points): from 14 s (80 atoms, 4 steps) to 2.2 min (79 atoms, 5 steps) on 16 vCPUs, summing to 19 min.", "Together these used 12 vCPU-hours.", "Its runs, timed or not, include those on the perfect crystal, but not any shared ones behind its elements' energies and its competing phases."]}}